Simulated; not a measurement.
{"material": "amorphous Si₉₄Al₆ oxide", "family": "silicate glasses and oxynitrides", "design": {"base": "Si", "second": "Al", "second_percent": 6, "third": null, "third_percent": 0, "fourth": null, "fourth_percent": 0, "nitrogen": 0}, "nominal_atomic_percent": {"Al": 2.02, "O": 66.33, "Si": 31.65}, "method": "One cell of this glass, which learned potentials quenched from the melt and DFT then relaxed. One cell's values scatter about the glass's. Springs kept the hot anions from pairing. So fast a quench leaves more disorder than a real glass has, and the composition may really crystallise or unmix. VASP then calculated the cells in r²SCAN+rVV10 at one k-point, without spin. A cell counts as relaxed if no force is over 0.15 eV/Å. A learned potential proposes how the ions follow a strain or a field, and directions in which it slides are pinned. That can leave one cell's modulus a fifth too high. The moduli are Voigt's averages, an upper bound. Neighbours are counted within 1.32 times the cation's usual distance to its three nearest anions, and their means are over the cations. The mean bond length averages each kind of bond's median. The formation energy is from the elements' crystals and molecules, whose runs had their own cutoff and k-meshes, with no correction. The electrons' responses are plain r²SCAN's. The spectrum is of independent electrons on a finer mesh, with the empty bands raised by HSE06's shift. Tauc's line is fitted where α is 30,000 to 200,000 per cm, and no gap is given where it ends well below the cells' lowest transitions. The index is at 633 nm, from ε∞ in a finite field, with that spectrum's dispersion.", "check_against_measurements": {"summary": "Against measurements on dense films and bulk glasses of oxides and oxynitrides, this method's mean error, and its root-mean-square error in a change, were: density 1% low and 5% (45 cases); Young's modulus 18% low and 21% (29 cases); index 1% high and 3% (34 cases); dielectric constant κ 3% low and 37% (76 cases); Tauc gap 13% low and 23% (31 cases, and 1 with no value). Over amorphous materials of all sorts, they were 1% high and 2% for 50 bond lengths, and 1% high and 13% for 53 coordination numbers. No formation energy or thermal conductivity was compared.", "properties": {"density": {"bar": "met", "least_change_taken_as_resolved": "12%"}, "Young's modulus": {"bar": "missed, with an error in a change of 21% (23% among films), against a bar of 11% and 64% for predicting no change", "least_change_taken_as_resolved": "26%"}, "refractive index": {"bar": "missed, with an error in a change of 4.1% among films, against a bar of 3.5% and 19% for predicting no change", "least_change_taken_as_resolved": "7%"}, "dielectric constant κ": {"bar": "missed, with an error in a change of 37% (45% among films), against a bar of 15% and 90% for predicting no change", "least_change_taken_as_resolved": "57%"}, "Tauc gap": {"bar": "missed, with an error in a change of 23%, against a bar of 9% and 39% for predicting no change", "least_change_taken_as_resolved": "26%"}, "mean bond length": {"bar": "missed, with an error in a change of 2.7% among films, against a bar of 2% and 22% for predicting no change", "least_change_taken_as_resolved": "4%"}, "mean coordination number": {"bar": "missed, with an error in a change of 13% (15% among films), against a bar of 10% and 69% for predicting no change", "least_change_taken_as_resolved": "17%"}}}, "atoms_in_the_cell": {"Al": 2, "O": 67, "Si": 32}, "density_g_per_cm3": 2.219, "youngs_modulus_gpa": 72.852, "mean_coordination": 4.0, "mean_bond_length_angstrom": 1.624, "formation_energy_ev_per_atom": -2.986, "bulk_modulus_gpa": 44.856, "shear_modulus_gpa": 29.631, "failures": [], "structure_from_the_learned_potential": {"cubic_cell_side_angstrom": 11.498, "positions_angstrom": {"Al": [[8.149, 11.471, 4.84], [2.846, 1.608, 11.411]], "O": [[1.611, 1.512, 4.532], [5.823, 3.576, 4.39], [6.469, 11.082, 4.603], [7.057, 6.286, 6.776], [5.072, 9.078, 8.585], [1.74, 7.335, 3.264], [6.579, 8.658, 1.76], [7.079, 7.492, 9.683], [8.393, 10.668, 1.774], [5.813, 2.001, 8.916], [7.682, 3.184, 2.496], [6.551, 3.036, 11.158], [4.58, 1.273, 11.229], [1.539, 9.398, 0.844], [10.968, 8.251, 4.378], [9.54, 1.598, 1.437], [1.807, 10.826, 3.046], [7.858, 9.805, 9.373], [3.122, 5.246, 2.406], [2.619, 7.12, 0.724], [3.355, 3.328, 5.3], [5.309, 3.844, 1.856], [2.742, 8.712, 10.021], [9.111, 0.648, 8.808], [7.809, 3.796, 7.241], [6.38, 5.721, 11.467], [4.847, 10.38, 2.648], [2.329, 1.98, 9.78], [3.842, 0.182, 4.567], [0.594, 9.129, 7.381], [5.239, 4.423, 6.76], [8.354, 0.681, 6.396], [9.778, 4.537, 5.696], [2.711, 2.792, 1.264], [8.319, 7.628, 4.875], [3.798, 0.637, 7.968], [9.155, 10.09, 4.598], [11.078, 10.93, 1.689], [1.82, 0.416, 0.576], [9.856, 5.064, 8.302], [1.27, 7.034, 5.801], [8.574, 8.618, 0.119], [1.413, 11.419, 8.327], [4.157, 4.48, 11.417], [9.705, 7.509, 9.6], [4.553, 6.833, 9.687], [4.279, 7.703, 2.679], [4.262, 9.138, 0.506], [7.258, 8.843, 7.02], [0.71, 3.746, 5.269], [1.658, 10.714, 5.706], [10.826, 11.462, 6.854], [5.413, 1.852, 6.313], [6.361, 5.067, 9.001], [0.363, 6.755, 8.241], [7.077, 0.503, 10.628], [9.096, 8.279, 2.577], [5.578, 1.411, 2.913], [9.557, 11.164, 11.072], [11.304, 5.72, 3.914], [10.108, 2.509, 7.354], [2.883, 7.691, 7.718], [6.247, 11.21, 7.776], [1.86, 2.233, 7.143], [10.239, 3.397, 3.334], [8.723, 1.275, 3.876], [9.483, 7.375, 7.105]], "Si": [[2.926, 6.866, 2.3], [9.425, 3.953, 7.162], [8.411, 11.39, 9.986], [0.564, 7.08, 4.343], [3.559, 4.085, 1.398], [8.022, 7.52, 6.432], [4.911, 3.262, 5.694], [0.739, 10.704, 7.045], [2.336, 1.255, 8.37], [1.2, 10.835, 1.535], [1.879, 2.697, 5.594], [9.092, 2.362, 2.819], [3.813, 8.099, 8.976], [6.041, 6.3, 9.968], [8.121, 9.075, 1.603], [5.227, 0.01, 3.733], [9.612, 0.947, 7.29], [5.741, 4.267, 0.249], [6.18, 2.891, 2.989], [10.256, 6.64, 8.316], [6.628, 4.872, 7.422], [9.673, 0.004, 1.172], [2.754, 8.637, 0.134], [5.009, 8.969, 1.936], [6.492, 9.686, 8.132], [5.927, 1.661, 10.499], [2.231, 0.026, 4.428], [10.88, 4.293, 4.525], [1.304, 7.684, 7.277], [8.4, 8.289, 10.097], [9.409, 8.61, 4.134], [5.317, 1.048, 7.705]]}}, "structure_relaxed_by_dft": {"cubic_cell_side_angstrom": 11.485, "positions_angstrom": {"Al": [[8.132, 11.459, 4.833], [2.85, 1.592, 11.413]], "O": [[1.588, 1.502, 4.544], [5.813, 3.581, 4.384], [6.456, 11.064, 4.604], [7.06, 6.275, 6.774], [5.071, 9.072, 8.562], [1.736, 7.326, 3.245], [6.574, 8.645, 1.776], [7.076, 7.485, 9.661], [8.37, 10.67, 1.766], [5.8, 2.003, 8.91], [7.674, 3.191, 2.483], [6.56, 3.028, 11.146], [4.581, 1.267, 11.234], [1.544, 9.376, 0.857], [10.967, 8.256, 4.372], [9.535, 1.602, 1.432], [1.791, 10.798, 3.061], [7.857, 9.796, 9.348], [3.13, 5.239, 2.392], [2.627, 7.107, 0.707], [3.34, 3.325, 5.288], [5.301, 3.833, 1.848], [2.738, 8.728, 9.999], [9.107, 0.655, 8.796], [7.786, 3.777, 7.235], [6.37, 5.721, 11.464], [4.834, 10.375, 2.638], [2.337, 1.97, 9.784], [3.833, 0.191, 4.561], [0.588, 9.104, 7.38], [5.218, 4.427, 6.757], [8.34, 0.686, 6.385], [9.751, 4.542, 5.692], [2.711, 2.776, 1.274], [8.324, 7.612, 4.857], [3.79, 0.626, 7.961], [9.138, 10.084, 4.589], [11.057, 10.909, 1.697], [1.822, 0.404, 0.591], [9.826, 5.053, 8.299], [1.271, 7.02, 5.788], [8.544, 8.62, 0.111], [1.399, 11.405, 8.328], [4.157, 4.458, 11.388], [9.704, 7.504, 9.59], [4.546, 6.843, 9.693], [4.271, 7.699, 2.674], [4.267, 9.124, 0.494], [7.264, 8.835, 6.999], [0.694, 3.744, 5.28], [1.673, 10.693, 5.721], [10.811, 11.439, 6.838], [5.398, 1.856, 6.302], [6.343, 5.063, 8.997], [0.373, 6.723, 8.229], [7.067, 0.488, 10.61], [9.106, 8.284, 2.562], [5.572, 1.414, 2.911], [9.551, 11.15, 11.056], [11.288, 5.719, 3.909], [10.102, 2.507, 7.336], [2.886, 7.683, 7.702], [6.246, 11.205, 7.761], [1.859, 2.233, 7.146], [10.229, 3.389, 3.338], [8.691, 1.275, 3.861], [9.487, 7.364, 7.092]], "Si": [[2.925, 6.856, 2.286], [9.401, 3.946, 7.156], [8.407, 11.377, 9.969], [0.568, 7.078, 4.33], [3.557, 4.074, 1.387], [8.023, 7.507, 6.416], [4.897, 3.268, 5.686], [0.736, 10.679, 7.046], [2.332, 1.249, 8.371], [1.192, 10.81, 1.546], [1.866, 2.696, 5.597], [9.078, 2.364, 2.811], [3.811, 8.1, 8.961], [6.033, 6.299, 9.962], [8.111, 9.072, 1.601], [5.218, 0.014, 3.727], [9.603, 0.947, 7.276], [5.744, 4.258, 0.244], [6.175, 2.895, 2.986], [10.251, 6.623, 8.309], [6.613, 4.865, 7.418], [9.66, 0.006, 1.169], [2.754, 8.629, 0.125], [5.005, 8.963, 1.932], [6.491, 9.679, 8.104], [5.923, 1.653, 10.492], [2.224, 0.02, 4.435], [10.858, 4.297, 4.527], [1.307, 7.661, 7.268], [8.395, 8.283, 10.077], [9.409, 8.607, 4.124], [5.307, 1.051, 7.696]]}}, "run_times": ["melt and quench on the learned potential PET-MAD-S 1.6 (with VASP's single points, to correct its pressure), 6 runs (101 atoms): 4,944 to 7,019 s each on 4 vCPUs (AMD EPYC).", "r²SCAN+rVV10 relaxation in VASP, 6 runs (101 atoms): 194 to 413 s each on 16 vCPUs (AMD EPYC, Intel Xeon).", "r²SCAN response to a field in VASP, 4 runs (101 atoms): 1,042 to 2,317 s each on 16 vCPUs (AMD EPYC).", "r²SCAN+rVV10 force constants in VASP, 4 runs (101 atoms): 458 to 808 s each on 16 vCPUs (AMD EPYC, Intel Xeon).", "r²SCAN+rVV10 elastic constants in VASP, 6 runs (101 atoms): 796 to 1,877 s each on 16 vCPUs (AMD EPYC).", "HSE06 levels in VASP, 4 runs (101 atoms): 151 to 207 s each on 16 vCPUs (AMD EPYC).", "r²SCAN optical spectrum in VASP, 4 runs (101 atoms): 514 to 1,076 s each on 16 vCPUs (AMD EPYC).", "r²SCAN response to a field in VASP (again, by damped steps, as the Born charges had missed their sum rule), 3 runs (101 atoms): 1,732 to 3,153 s each on 16 vCPUs (AMD EPYC, Intel Xeon)."]}